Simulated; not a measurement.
{"series": "2 H, at the vacancy that O134 leaves in a stack of amorphous Al₂O₃ on amorphous InGa₃Zn₂O₈, and in stacks made from the same glass, by the channel's share of In among In and Ga", "what_changes": "the channel's share of In among In and Ga, and with it the glass's own bonds and built-in field, as it rearranged when its cations were replaced. So a change between members is partly an accident of this small cell, and needn't have the sign of the mean over a film", "about": "These values are gathered from the members' own records, and the series may have further members that aren't given here. A pair of members is compared in the methods that have both. The methods disagree on it if two put it in opposite orders, each by more than any stated margin, and it's otherwise too close to tell if one is within that margin. Signs are counted likewise. A percentage is null where the mean size is within the margin. Agreement between methods doesn't show that they're right.", "quantities": [{"quantity": "the binding energy against the free atoms or radicals, in eV, with the Fermi level at mid-gap in the material that each member names", "methods_and_checks": [{"for": ["25%: a vacancy of O, with amorphous InGa₃Zn₂O₈", "75%: a vacancy of O, with amorphous In₃GaZn₂O₈"], "about": "Plane-wave PAW DFT, with waves that fade out about a cutoff of 510 eV and end at 561, the one k-point (¼, ¼, ¼) and 0.01 eV of Gaussian smearing. The meta-GGA r²SCAN and the screened hybrid HSE06 each relaxed all the atoms, at a fixed lattice. The learned potential PET-MAD proposed the forms. Each defect is in its lowest held charge, and a group such as OH is whole unless a note says otherwise. A layer's band edges are calculated apart, in the same functional on a k-mesh, and lined up by the potential at its inner atoms. They are the bulk material's, and lack a thin layer's confinement, though a monolayer's are those of the lone sheet. A crystal's have r²SCAN's shift from spin–orbit coupling, which nothing else has, and a glass's lie in the tails of its bands. Against 10 measured activation energies of H₂'s reaction with dangling bonds and of the H's loss, with zero-point terms, HSE06 was 0.35 eV off on average (16% of their size). That missed our marks, but beat predicting no change between like cases. The others' mean misses were: HISS 0.36 eV (17%), r²SCAN 0.39 eV (18%). At the Si and Ge of a channel, its barriers counted from H₂ in the gas were on average 0.33 eV too low (21%), and its energies to free an H atom 0.48 eV too high (18%). Some of the measured barriers count from H₂ dissolved in the oxide, which could move that first error by 0.1 eV (6%) either way. Those are all in Si, SiGe, SiC or SiO₂, and no other material's, passivant's or step's energy was checked. r²SCAN's anharmonic X–H stretches were on average 2.6% from 12 measured ones, some of them on free surfaces. That failed our check, as it did no better between like cases than predicting no change. Against 10 measured levels of dangling bonds at Si and SiC under SiO₂, HSE06 was 0.58 eV off on average (28% of the gap). That failed our check, as it did no better between like cases than predicting no change. On Si its +1/0 levels were on average 0.31 eV too low (28%), and its 0/−1 levels 0.13 eV too high (12%). On SiC those of a C adatom over a second-layer C, which may not be the measured centre, were 2.01 eV too high (62%). Against 46 measured levels of main-group defects in bulk crystals, placed in the middle of such stacks' channels, HSE06 gave a value for 43, and was 0.13 eV off on average (7% of the gap). That missed our marks, but beat predicting no change between like cases. Against 24 measured levels of transition metals placed likewise, HSE06 was 0.18 eV off on average (13% of the gap). That passed our check. Against 9 measured levels in insulators, which are less surely assigned, HSE06 gave a value for 7, and was 0.54 eV off on average (8% of the insulator's calculated gap), mostly too low. That missed our marks, but beat predicting no change between like cases. Against 36 measured valence offsets at insulators, HSE06 was 0.73 eV off on average (36% of their size), mostly too low. That missed our marks, but beat predicting no change between like cases. HSE06's isotropic hyperfine couplings were a median of 22% from 9 measured ones. That missed our marks, but beat predicting no change between like cases."}, {"for": ["50%: a vacancy of O, with amorphous InGaZnO₄"], "about": "Plane-wave PAW DFT, with waves that fade out about a cutoff of 510 eV and end at 561, the one k-point (¼, ¼, ¼) and 0.01 eV of Gaussian smearing. The meta-GGA r²SCAN and the screened hybrid HSE06 each relaxed all the atoms, at a fixed lattice. The learned potential PET-MAD proposed the forms. Each defect is in its lowest held charge, and a group such as OH is whole unless a note says otherwise. A layer's band edges are calculated apart, in the same functional on a k-mesh, and lined up by the potential at its inner atoms. They are the bulk material's, and lack a thin layer's confinement, though a monolayer's are those of the lone sheet. A crystal's have r²SCAN's shift from spin–orbit coupling, which nothing else has, and a glass's lie in the tails of its bands. Against 10 measured activation energies of H₂'s reaction with dangling bonds and of the H's loss, with zero-point terms, HSE06 was 0.35 eV off on average (16% of their size). That missed our marks, but beat predicting no change between like cases. The others' mean misses were: HISS 0.36 eV (17%), r²SCAN 0.39 eV (18%). At the Si and Ge of a channel, its barriers counted from H₂ in the gas were on average 0.33 eV too low (21%), and its energies to free an H atom 0.48 eV too high (18%). Some of the measured barriers count from H₂ dissolved in the oxide, which could move that first error by 0.1 eV (6%) either way. Those are all in Si, SiGe, SiC or SiO₂, and no other material's, passivant's or step's energy was checked. r²SCAN's anharmonic X–H stretches were on average 2.6% from 12 measured ones, some of them on free surfaces. That failed our check, as it did no better between like cases than predicting no change. Against 10 measured levels of dangling bonds at Si and SiC under SiO₂, HSE06 was 0.58 eV off on average (28% of the gap). That failed our check, as it did no better between like cases than predicting no change. On Si its +1/0 levels were on average 0.31 eV too low (28%), and its 0/−1 levels 0.13 eV too high (12%). On SiC those of a C adatom over a second-layer C, which may not be the measured centre, were 2.01 eV too high (62%). Against 46 measured levels of main-group defects in bulk crystals, placed in the middle of such stacks' channels, HSE06 gave a value for 43, and was 0.13 eV off on average (7% of the gap). That missed our marks, but beat predicting no change between like cases. Against 24 measured levels of transition metals placed likewise, HSE06 was 0.18 eV off on average (13% of the gap). That passed our check. Against 9 measured levels in insulators, which are less surely assigned, HSE06 gave a value for 7, and was 0.54 eV off on average (8% of the insulator's calculated gap), mostly too low. That missed our marks, but beat predicting no change between like cases. Against 36 measured valence offsets at insulators, HSE06 was 0.73 eV off on average (36% of their size), mostly too low. That missed our marks, but beat predicting no change between like cases. HSE06's isotropic hyperfine couplings were a median of 22% from 9 measured ones. That missed our marks, but beat predicting no change between like cases. For amorphous Al₂O₃ on amorphous InGaZnO₄, the HSE06 barrier for holes from amorphous InGaZnO₄ into amorphous Al₂O₃, as a mean over its interfaces, is 1.21 eV (127%) under one laboratory's measurement, and has the opposite sign, so which side's band edge is the higher is probably wrong here."}], "members": [{"member": "25%: a vacancy of O, with amorphous InGa₃Zn₂O₈", "note": "At mid-gap HSE06 has the charge +2 when bare, and +4 with the passivant. In HSE06's charge +4 the passivant has left the vacancy's neighbours, and bonds only to O130 and O62. That charge's energies and levels are those of the open vacancy with the passivant beside it. This site's other passivants may count from the higher form, so their energies needn't compare with these. Bare: In charge +2 the atoms ended in different forms in HSE06 and r²SCAN, so part of their difference is one of structure. Bare: In HSE06's charge +2 the stack has rebonded well beyond the defect, and an atom over 5 Å away has moved by over 1 Å. Its energy and levels include that rearrangement. With the passivant: In r²SCAN charge +4 lies 0.46 eV lower, by its relaxation alone, once the defect has moved to a site nearby, which isn't counted here. With the passivant: In HSE06 these atoms have left their sites in the clean stack, by up to 1.7 Å: in charge +4, +2, +1 and 0, Al179. The energies and levels of such a charge include that rearrangement. With the passivant: In charge +1 the atoms ended in different forms in HSE06 and r²SCAN, so part of their difference is one of structure. With the passivant: In HSE06 the far atoms' potential fits the model of charge +4 poorly, so its correction is less sure.", "HSE06": 7.11, "HISS": 7.5, "r²SCAN": 6.38}, {"member": "50%: a vacancy of O, with amorphous InGaZnO₄", "note": "At mid-gap HSE06 has the charge +2 when bare, and +4 with the passivant. In HSE06's charge +4 the passivant has left the vacancy's neighbours, and bonds only to O239 and O112. That charge's energies and levels are those of the open vacancy with the passivant beside it. With the passivant: In charge +4 the atoms ended in different forms in HSE06 and r²SCAN, so part of their difference is one of structure.", "HSE06": 6.73, "HISS": 6.9, "r²SCAN": 6.11}, {"member": "75%: a vacancy of O, with amorphous In₃GaZn₂O₈", "note": "At mid-gap HSE06 has the charge +2 when bare, and +4 with the passivant. In HSE06's charge +4 the passivant has left the vacancy's neighbours, and bonds only to O112 and O78. That charge's energies and levels are those of the open vacancy with the passivant beside it. In HSE06's charge +3 the passivant has left the defect's own atoms, and bonds to O239.", "HSE06": 7.33, "HISS": 7.49, "r²SCAN": 6.61}], "agreement": {"margin": 0.05, "all methods": {"on_each_member's_sign": {"agree": 3, "disagree": 0}, "on_each_pair's_order": {"agree": 2, "disagree": 0, "too_close_to_tell": 1}}, "HISS against HSE06": {"on_each_member's_sign": {"agree": 3, "disagree": 0}, "on_each_pair's_order": {"agree": 2, "disagree": 0, "too_close_to_tell": 1}, "mean_difference": 0.24, "mean_absolute_difference_as_percent_of_the_mean_size": 3.4, "mean_absolute_difference_in_changes_between_members_as_percent_of_their_mean_size": 38.3}, "r²SCAN against HSE06": {"on_each_member's_sign": {"agree": 3, "disagree": 0}, "on_each_pair's_order": {"agree": 3, "disagree": 0}, "mean_difference": -0.69, "mean_absolute_difference_as_percent_of_the_mean_size": 9.8, "mean_absolute_difference_in_changes_between_members_as_percent_of_their_mean_size": 18.3}}}, {"quantity": "the energy that passivation takes up, in eV, with atoms exchanged with their elements and the Fermi level at mid-gap in the material that each member names", "methods_and_checks": [{"for": ["25%: a vacancy of O, with amorphous InGa₃Zn₂O₈", "75%: a vacancy of O, with amorphous In₃GaZn₂O₈"], "about": "Plane-wave PAW DFT, with waves that fade out about a cutoff of 510 eV and end at 561, the one k-point (¼, ¼, ¼) and 0.01 eV of Gaussian smearing. The meta-GGA r²SCAN and the screened hybrid HSE06 each relaxed all the atoms, at a fixed lattice. The learned potential PET-MAD proposed the forms. Each defect is in its lowest held charge, and a group such as OH is whole unless a note says otherwise. A layer's band edges are calculated apart, in the same functional on a k-mesh, and lined up by the potential at its inner atoms. They are the bulk material's, and lack a thin layer's confinement, though a monolayer's are those of the lone sheet. A crystal's have r²SCAN's shift from spin–orbit coupling, which nothing else has, and a glass's lie in the tails of its bands. Against 10 measured activation energies of H₂'s reaction with dangling bonds and of the H's loss, with zero-point terms, HSE06 was 0.35 eV off on average (16% of their size). That missed our marks, but beat predicting no change between like cases. The others' mean misses were: HISS 0.36 eV (17%), r²SCAN 0.39 eV (18%). At the Si and Ge of a channel, its barriers counted from H₂ in the gas were on average 0.33 eV too low (21%), and its energies to free an H atom 0.48 eV too high (18%). Some of the measured barriers count from H₂ dissolved in the oxide, which could move that first error by 0.1 eV (6%) either way. Those are all in Si, SiGe, SiC or SiO₂, and no other material's, passivant's or step's energy was checked. r²SCAN's anharmonic X–H stretches were on average 2.6% from 12 measured ones, some of them on free surfaces. That failed our check, as it did no better between like cases than predicting no change. Against 10 measured levels of dangling bonds at Si and SiC under SiO₂, HSE06 was 0.58 eV off on average (28% of the gap). That failed our check, as it did no better between like cases than predicting no change. On Si its +1/0 levels were on average 0.31 eV too low (28%), and its 0/−1 levels 0.13 eV too high (12%). On SiC those of a C adatom over a second-layer C, which may not be the measured centre, were 2.01 eV too high (62%). Against 46 measured levels of main-group defects in bulk crystals, placed in the middle of such stacks' channels, HSE06 gave a value for 43, and was 0.13 eV off on average (7% of the gap). That missed our marks, but beat predicting no change between like cases. Against 24 measured levels of transition metals placed likewise, HSE06 was 0.18 eV off on average (13% of the gap). That passed our check. Against 9 measured levels in insulators, which are less surely assigned, HSE06 gave a value for 7, and was 0.54 eV off on average (8% of the insulator's calculated gap), mostly too low. That missed our marks, but beat predicting no change between like cases. Against 36 measured valence offsets at insulators, HSE06 was 0.73 eV off on average (36% of their size), mostly too low. That missed our marks, but beat predicting no change between like cases. HSE06's isotropic hyperfine couplings were a median of 22% from 9 measured ones. That missed our marks, but beat predicting no change between like cases."}, {"for": ["50%: a vacancy of O, with amorphous InGaZnO₄"], "about": "Plane-wave PAW DFT, with waves that fade out about a cutoff of 510 eV and end at 561, the one k-point (¼, ¼, ¼) and 0.01 eV of Gaussian smearing. The meta-GGA r²SCAN and the screened hybrid HSE06 each relaxed all the atoms, at a fixed lattice. The learned potential PET-MAD proposed the forms. Each defect is in its lowest held charge, and a group such as OH is whole unless a note says otherwise. A layer's band edges are calculated apart, in the same functional on a k-mesh, and lined up by the potential at its inner atoms. They are the bulk material's, and lack a thin layer's confinement, though a monolayer's are those of the lone sheet. A crystal's have r²SCAN's shift from spin–orbit coupling, which nothing else has, and a glass's lie in the tails of its bands. Against 10 measured activation energies of H₂'s reaction with dangling bonds and of the H's loss, with zero-point terms, HSE06 was 0.35 eV off on average (16% of their size). That missed our marks, but beat predicting no change between like cases. The others' mean misses were: HISS 0.36 eV (17%), r²SCAN 0.39 eV (18%). At the Si and Ge of a channel, its barriers counted from H₂ in the gas were on average 0.33 eV too low (21%), and its energies to free an H atom 0.48 eV too high (18%). Some of the measured barriers count from H₂ dissolved in the oxide, which could move that first error by 0.1 eV (6%) either way. Those are all in Si, SiGe, SiC or SiO₂, and no other material's, passivant's or step's energy was checked. r²SCAN's anharmonic X–H stretches were on average 2.6% from 12 measured ones, some of them on free surfaces. That failed our check, as it did no better between like cases than predicting no change. Against 10 measured levels of dangling bonds at Si and SiC under SiO₂, HSE06 was 0.58 eV off on average (28% of the gap). That failed our check, as it did no better between like cases than predicting no change. On Si its +1/0 levels were on average 0.31 eV too low (28%), and its 0/−1 levels 0.13 eV too high (12%). On SiC those of a C adatom over a second-layer C, which may not be the measured centre, were 2.01 eV too high (62%). Against 46 measured levels of main-group defects in bulk crystals, placed in the middle of such stacks' channels, HSE06 gave a value for 43, and was 0.13 eV off on average (7% of the gap). That missed our marks, but beat predicting no change between like cases. Against 24 measured levels of transition metals placed likewise, HSE06 was 0.18 eV off on average (13% of the gap). That passed our check. Against 9 measured levels in insulators, which are less surely assigned, HSE06 gave a value for 7, and was 0.54 eV off on average (8% of the insulator's calculated gap), mostly too low. That missed our marks, but beat predicting no change between like cases. Against 36 measured valence offsets at insulators, HSE06 was 0.73 eV off on average (36% of their size), mostly too low. That missed our marks, but beat predicting no change between like cases. HSE06's isotropic hyperfine couplings were a median of 22% from 9 measured ones. That missed our marks, but beat predicting no change between like cases. For amorphous Al₂O₃ on amorphous InGaZnO₄, the HSE06 barrier for holes from amorphous InGaZnO₄ into amorphous Al₂O₃, as a mean over its interfaces, is 1.21 eV (127%) under one laboratory's measurement, and has the opposite sign, so which side's band edge is the higher is probably wrong here."}], "members": [{"member": "25%: a vacancy of O, with amorphous InGa₃Zn₂O₈", "note": "At mid-gap HSE06 has the charge +2 when bare, and +4 with the passivant. In HSE06's charge +4 the passivant has left the vacancy's neighbours, and bonds only to O130 and O62. That charge's energies and levels are those of the open vacancy with the passivant beside it. This site's other passivants may count from the higher form, so their energies needn't compare with these. Bare: In charge +2 the atoms ended in different forms in HSE06 and r²SCAN, so part of their difference is one of structure. Bare: In HSE06's charge +2 the stack has rebonded well beyond the defect, and an atom over 5 Å away has moved by over 1 Å. Its energy and levels include that rearrangement. With the passivant: In r²SCAN charge +4 lies 0.46 eV lower, by its relaxation alone, once the defect has moved to a site nearby, which isn't counted here. With the passivant: In HSE06 these atoms have left their sites in the clean stack, by up to 1.7 Å: in charge +4, +2, +1 and 0, Al179. The energies and levels of such a charge include that rearrangement. With the passivant: In charge +1 the atoms ended in different forms in HSE06 and r²SCAN, so part of their difference is one of structure. With the passivant: In HSE06 the far atoms' potential fits the model of charge +4 poorly, so its correction is less sure.", "HSE06": -2.58, "HISS": -2.97, "r²SCAN": -1.71}, {"member": "50%: a vacancy of O, with amorphous InGaZnO₄", "note": "At mid-gap HSE06 has the charge +2 when bare, and +4 with the passivant. In HSE06's charge +4 the passivant has left the vacancy's neighbours, and bonds only to O239 and O112. That charge's energies and levels are those of the open vacancy with the passivant beside it. With the passivant: In charge +4 the atoms ended in different forms in HSE06 and r²SCAN, so part of their difference is one of structure.", "HSE06": -2.2, "HISS": -2.37, "r²SCAN": -1.44}, {"member": "75%: a vacancy of O, with amorphous In₃GaZn₂O₈", "note": "At mid-gap HSE06 has the charge +2 when bare, and +4 with the passivant. In HSE06's charge +4 the passivant has left the vacancy's neighbours, and bonds only to O112 and O78. That charge's energies and levels are those of the open vacancy with the passivant beside it. In HSE06's charge +3 the passivant has left the defect's own atoms, and bonds to O239.", "HSE06": -2.8, "HISS": -2.97, "r²SCAN": -1.95}], "agreement": {"margin": 0.05, "all methods": {"on_each_member's_sign": {"agree": 3, "disagree": 0}, "on_each_pair's_order": {"agree": 2, "disagree": 0, "too_close_to_tell": 1}}, "HISS against HSE06": {"on_each_member's_sign": {"agree": 3, "disagree": 0}, "on_each_pair's_order": {"agree": 2, "disagree": 0, "too_close_to_tell": 1}, "mean_difference": -0.243, "mean_absolute_difference_as_percent_of_the_mean_size": 9.6, "mean_absolute_difference_in_changes_between_members_as_percent_of_their_mean_size": 36.7}, "r²SCAN against HSE06": {"on_each_member's_sign": {"agree": 3, "disagree": 0}, "on_each_pair's_order": {"agree": 3, "disagree": 0}, "mean_difference": 0.827, "mean_absolute_difference_as_percent_of_the_mean_size": 32.7, "mean_absolute_difference_in_changes_between_members_as_percent_of_their_mean_size": 18.3}}}, {"quantity": "the level +4/+2 with the passivant, in eV over the valence edge of the material that each member names", "methods_and_checks": [{"for": ["25%: a vacancy of O, with amorphous InGa₃Zn₂O₈", "75%: a vacancy of O, with amorphous In₃GaZn₂O₈"], "about": "Plane-wave PAW DFT, with waves that fade out about a cutoff of 510 eV and end at 561, the one k-point (¼, ¼, ¼) and 0.01 eV of Gaussian smearing. The meta-GGA r²SCAN and the screened hybrid HSE06 each relaxed all the atoms, at a fixed lattice. The learned potential PET-MAD proposed the forms. Each defect is in its lowest held charge, and a group such as OH is whole unless a note says otherwise. A layer's band edges are calculated apart, in the same functional on a k-mesh, and lined up by the potential at its inner atoms. They are the bulk material's, and lack a thin layer's confinement, though a monolayer's are those of the lone sheet. A crystal's have r²SCAN's shift from spin–orbit coupling, which nothing else has, and a glass's lie in the tails of its bands. Against 10 measured activation energies of H₂'s reaction with dangling bonds and of the H's loss, with zero-point terms, HSE06 was 0.35 eV off on average (16% of their size). That missed our marks, but beat predicting no change between like cases. The others' mean misses were: HISS 0.36 eV (17%), r²SCAN 0.39 eV (18%). At the Si and Ge of a channel, its barriers counted from H₂ in the gas were on average 0.33 eV too low (21%), and its energies to free an H atom 0.48 eV too high (18%). Some of the measured barriers count from H₂ dissolved in the oxide, which could move that first error by 0.1 eV (6%) either way. Those are all in Si, SiGe, SiC or SiO₂, and no other material's, passivant's or step's energy was checked. r²SCAN's anharmonic X–H stretches were on average 2.6% from 12 measured ones, some of them on free surfaces. That failed our check, as it did no better between like cases than predicting no change. Against 10 measured levels of dangling bonds at Si and SiC under SiO₂, HSE06 was 0.58 eV off on average (28% of the gap). That failed our check, as it did no better between like cases than predicting no change. On Si its +1/0 levels were on average 0.31 eV too low (28%), and its 0/−1 levels 0.13 eV too high (12%). On SiC those of a C adatom over a second-layer C, which may not be the measured centre, were 2.01 eV too high (62%). Against 46 measured levels of main-group defects in bulk crystals, placed in the middle of such stacks' channels, HSE06 gave a value for 43, and was 0.13 eV off on average (7% of the gap). That missed our marks, but beat predicting no change between like cases. Against 24 measured levels of transition metals placed likewise, HSE06 was 0.18 eV off on average (13% of the gap). That passed our check. Against 9 measured levels in insulators, which are less surely assigned, HSE06 gave a value for 7, and was 0.54 eV off on average (8% of the insulator's calculated gap), mostly too low. That missed our marks, but beat predicting no change between like cases. Against 36 measured valence offsets at insulators, HSE06 was 0.73 eV off on average (36% of their size), mostly too low. That missed our marks, but beat predicting no change between like cases. HSE06's isotropic hyperfine couplings were a median of 22% from 9 measured ones. That missed our marks, but beat predicting no change between like cases."}, {"for": ["50%: a vacancy of O, with amorphous InGaZnO₄"], "about": "Plane-wave PAW DFT, with waves that fade out about a cutoff of 510 eV and end at 561, the one k-point (¼, ¼, ¼) and 0.01 eV of Gaussian smearing. The meta-GGA r²SCAN and the screened hybrid HSE06 each relaxed all the atoms, at a fixed lattice. The learned potential PET-MAD proposed the forms. Each defect is in its lowest held charge, and a group such as OH is whole unless a note says otherwise. A layer's band edges are calculated apart, in the same functional on a k-mesh, and lined up by the potential at its inner atoms. They are the bulk material's, and lack a thin layer's confinement, though a monolayer's are those of the lone sheet. A crystal's have r²SCAN's shift from spin–orbit coupling, which nothing else has, and a glass's lie in the tails of its bands. Against 10 measured activation energies of H₂'s reaction with dangling bonds and of the H's loss, with zero-point terms, HSE06 was 0.35 eV off on average (16% of their size). That missed our marks, but beat predicting no change between like cases. The others' mean misses were: HISS 0.36 eV (17%), r²SCAN 0.39 eV (18%). At the Si and Ge of a channel, its barriers counted from H₂ in the gas were on average 0.33 eV too low (21%), and its energies to free an H atom 0.48 eV too high (18%). Some of the measured barriers count from H₂ dissolved in the oxide, which could move that first error by 0.1 eV (6%) either way. Those are all in Si, SiGe, SiC or SiO₂, and no other material's, passivant's or step's energy was checked. r²SCAN's anharmonic X–H stretches were on average 2.6% from 12 measured ones, some of them on free surfaces. That failed our check, as it did no better between like cases than predicting no change. Against 10 measured levels of dangling bonds at Si and SiC under SiO₂, HSE06 was 0.58 eV off on average (28% of the gap). That failed our check, as it did no better between like cases than predicting no change. On Si its +1/0 levels were on average 0.31 eV too low (28%), and its 0/−1 levels 0.13 eV too high (12%). On SiC those of a C adatom over a second-layer C, which may not be the measured centre, were 2.01 eV too high (62%). Against 46 measured levels of main-group defects in bulk crystals, placed in the middle of such stacks' channels, HSE06 gave a value for 43, and was 0.13 eV off on average (7% of the gap). That missed our marks, but beat predicting no change between like cases. Against 24 measured levels of transition metals placed likewise, HSE06 was 0.18 eV off on average (13% of the gap). That passed our check. Against 9 measured levels in insulators, which are less surely assigned, HSE06 gave a value for 7, and was 0.54 eV off on average (8% of the insulator's calculated gap), mostly too low. That missed our marks, but beat predicting no change between like cases. Against 36 measured valence offsets at insulators, HSE06 was 0.73 eV off on average (36% of their size), mostly too low. That missed our marks, but beat predicting no change between like cases. HSE06's isotropic hyperfine couplings were a median of 22% from 9 measured ones. That missed our marks, but beat predicting no change between like cases. For amorphous Al₂O₃ on amorphous InGaZnO₄, the HSE06 barrier for holes from amorphous InGaZnO₄ into amorphous Al₂O₃, as a mean over its interfaces, is 1.21 eV (127%) under one laboratory's measurement, and has the opposite sign, so which side's band edge is the higher is probably wrong here."}], "members": [{"member": "25%: a vacancy of O, with amorphous InGa₃Zn₂O₈", "note": "In HSE06's charge +4 the passivant has left the vacancy's neighbours, and bonds only to O130 and O62. That charge's energies and levels are those of the open vacancy with the passivant beside it. This site's other passivants may count from the higher form, so their energies needn't compare with these. Bare: In charge +2 the atoms ended in different forms in HSE06 and r²SCAN, so part of their difference is one of structure. Bare: In HSE06's charge +2 the stack has rebonded well beyond the defect, and an atom over 5 Å away has moved by over 1 Å. Its energy and levels include that rearrangement. With the passivant: In r²SCAN charge +4 lies 0.46 eV lower, by its relaxation alone, once the defect has moved to a site nearby, which isn't counted here. With the passivant: In HSE06 these atoms have left their sites in the clean stack, by up to 1.7 Å: in charge +4, +2, +1 and 0, Al179. The energies and levels of such a charge include that rearrangement. With the passivant: In charge +1 the atoms ended in different forms in HSE06 and r²SCAN, so part of their difference is one of structure. With the passivant: In HSE06 the far atoms' potential fits the model of charge +4 poorly, so its correction is less sure.", "HSE06": 2.89, "HISS": 3.61, "TASK": 1.28, "r²SCAN": 1.76}, {"member": "50%: a vacancy of O, with amorphous InGaZnO₄", "note": "In HSE06's charge +4 the passivant has left the vacancy's neighbours, and bonds only to O239 and O112. That charge's energies and levels are those of the open vacancy with the passivant beside it. With the passivant: In charge +4 the atoms ended in different forms in HSE06 and r²SCAN, so part of their difference is one of structure.", "HSE06": 2.48, "HISS": 3.03, "TASK": 1.52, "r²SCAN": 1.52}, {"member": "75%: a vacancy of O, with amorphous In₃GaZn₂O₈", "note": "In HSE06's charge +4 the passivant has left the vacancy's neighbours, and bonds only to O112 and O78. That charge's energies and levels are those of the open vacancy with the passivant beside it. In HSE06's charge +3 the passivant has left the defect's own atoms, and bonds to O239.", "HSE06": 2.77, "HISS": 3.26, "TASK": 1.7, "r²SCAN": 1.78}], "agreement": {"margin": 0.05, "HISS against HSE06": {"on_each_member's_sign": {"agree": 3, "disagree": 0}, "on_each_pair's_order": {"agree": 3, "disagree": 0}, "mean_difference": 0.587, "mean_absolute_difference_as_percent_of_the_mean_size": 21.6, "mean_absolute_difference_in_changes_between_members_as_percent_of_their_mean_size": 56.1}, "TASK against HSE06": {"on_each_member's_sign": {"agree": 3, "disagree": 0}, "on_each_pair's_order": {"agree": 1, "disagree": 2}, "mean_difference": -1.21, "mean_absolute_difference_as_percent_of_the_mean_size": 44.7, "mean_absolute_difference_in_changes_between_members_as_percent_of_their_mean_size": 158.5}, "r²SCAN against HSE06": {"on_each_member's_sign": {"agree": 3, "disagree": 0}, "on_each_pair's_order": {"agree": 2, "disagree": 0, "too_close_to_tell": 1}, "mean_difference": -1.03, "mean_absolute_difference_as_percent_of_the_mean_size": 37.8, "mean_absolute_difference_in_changes_between_members_as_percent_of_their_mean_size": 41.5}}}]}